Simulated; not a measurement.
{"formula": "V2CoPt6", "space_group": "Fmmm", "property": "orbital make-up of the electronic states", "method": {"name": "r²SCAN, with Löwdin's projections of the states", "program": "our DFT code", "known_error": "In our tests on 61 crystals, our DFT code and VASP agreed within 0.05 eV on a centre and 1 point on a share nine times in ten, but another choice of orbitals often changes a share by 10 to 60% of itself, and typically moves a centre by 0.1 eV, or by 0.3 for an early metal's d and 0.7 for a metal's p."}, "notes": ["Our DFT code projects the states on free atoms' orbitals, made orthogonal by Löwdin's method, and our own script averages over energy, so counts and shares are approximate.", "A shell's centre is the mean energy of the middle 80% of its filled states, over all its element's atoms, and its marks are the means around their 10% and 90% points. Its count includes its share of the bonds, so a formally empty shell has one too.", "Energies are from the Fermi level, and states are counted down to −12 eV, or −17 for V 3d. A shell may have gaps between its marks, so its centre is a mean and needn't be a level. Weight in a distant band can pull a mark far out, and the centre too.", "Densities of states are of both spins, and are converged to about 5%, except beside narrow peaks and in dips. Those at the Fermi level are averaged over about 0.1 eV, so beside a steep edge they take in its tail.", "The rest of the states lies in shells that aren't named, such as most elements' outer s, or in no orbital, as between the atoms. Most metals' empty p shells aren't projected on, so their neighbours' counts and shares take in part of that weight.", "These states are calculated without spin–orbit coupling, which would split Pt 5d.", "The remaining notes are on the crystal's structure and ground state.", "r²SCAN puts the magnetic metals Cr, Fe and Co too low in energy beside many of their compounds, so one that has been made can seem unstable, most of all where that element is among its competing phases.", "r²SCAN can give a metal moments that are too large, or that the real one lacks, and can choose the wrong order."], "values": {"filled_shells": {"V 3d": {"electrons_per_atom": 3.8, "centre_eV": -2.59, "lower_mark_eV": -5.6, "upper_mark_eV": -0.3}, "Co 3d": {"electrons_per_atom": 7.7, "centre_eV": -2.74, "lower_mark_eV": -5.1, "upper_mark_eV": -0.7}, "Pt 5d": {"electrons_per_atom": 8.9, "centre_eV": -3.84, "lower_mark_eV": -6.2, "upper_mark_eV": -1.4}}, "states_at_the_fermi_level_per_eV_per_atom": 0.67, "mean_states_per_eV_per_atom_in_ranges_from_the_fermi_level": {"−1.5 to 0 eV": 0.83, "−0.3 to 0 eV": 0.73, "0 to 0.3 eV": 0.64, "0 to 1.5 eV": 0.99}, "shares_at_the_fermi_level_percent": {"Pt 5d": 38, "V 3d": 36, "Co 3d": 14, "the rest": 12}, "states_at_the_fermi_level_per_eV_per_atom_of_its_element": {"V 3d": 1.09, "Co 3d": 0.82, "Pt 5d": 0.37}}, "structure": {"cell": {"a": 3.866, "b": 11.538, "c": 11.613}, "sites": [["V", "8i", 0, 0, 0.3388], ["Co", "4a", 0, 0, 0], ["Pt", "8h", 0, 0.3416, 0], ["Pt", "16m", 0, 0.1547, 0.1674]], "relaxed_in": "r²SCAN", "starting_structure": "a calculated one from the Alexandria database"}, "ground_state": {"method": "r²SCAN", "program": "our DFT code", "energy_above_hull_meV_per_atom": 4, "magnetic_order": "antiferromagnetic"}, "notes_on_the_results": {"notes": ["Within 1.5 eV of the Fermi level the density of states, per eV and atom and averaged over about 0.1 eV, is highest (1.36) at +0.90 eV. It stays above half of that from +0.23 to +1.43 eV. Within 1.5 eV of the Fermi level it is lowest (0.60) at the upper end of that range."]}, "run_times": {"this_property": ["Our DFT code, r²SCAN single point with density of states (18 atoms, 300 k-points, 1,944-point k-mesh for the density of states, spin-polarised): 2.4 min on 16 vCPUs (AMD EPYC)."]}}